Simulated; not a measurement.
{"formula": "CdO", "space_group": "Fm-3m", "property": "point defect", "of": {"defect": "Cl on O's site"}, "method": {"name": "HSE06 supercell at one k-point, with the atoms relaxed from where r²SCAN left them after a search in PBEsol, and corrected for its size, with r²SCAN's changes of energy in a larger supercell of 128 atoms", "program": "VASP 6.6.1, with our DFT code for the band gap and the permittivities, and pydefect 0.10.1 for the correction", "known_error": "Twenty donors' levels were 0.13 eV from measured ones on average, but the eight deeper than 0.1 eV were 0.3 off and the worst 1.2; those tests had no larger supercell, no relaxation in the hybrid and no host whose gap r²SCAN closes."}, "notes": ["A shallow level's depth isn't the hybrid's own, since the model takes its mass and permittivity from the study in r²SCAN.", "The remaining notes are on the crystal's structure and ground state.", "The gap of an oxide of Zn, Cd, In or tetravalent Sn in r²SCAN is often half the real one."], "caution": "Some of these results are doubtful; see the notes after them.", "structure": {"cell": {"a": 4.706}, "sites": [["Cd", "4a", 0, 0, 0], ["O", "4b", 0.5, 0.5, 0.5]], "relaxed_in": "r²SCAN", "starting_structure": "a measured one from the Crystallography Open Database"}, "values": {"host_band_gap_eV": 0.9, "stable_charges": [1, 0], "transition_levels": [{"charges": "+1/0", "above_valence_band_eV": 0.9, "below_conduction_band_eV": 0.0, "kind": "shallow donor"}]}, "ground_state": {"method": "r²SCAN", "program": "our DFT code", "energy_above_hull_meV_per_atom": 0, "magnetic_order": "none"}, "notes_on_the_results": {"notes": ["Charges from +1 to −1 were calculated, in a supercell of 54 atoms whose images lie 10.0 Å apart. There, at one mean-value k-point, away from Γ, VASP relaxed nine defect structures with PBEsol, and then, with r²SCAN, the best at each charge that the defect held. A relaxation stops, often at its first step in the second functional, once it is predicted to gain under 4 meV more in the first or 8 meV in the second, and that gain is counted. One that runs out of steps may have up to 50 meV left. The size correction (after Kumagai and Oba) uses a static permittivity of 17.4. That permittivity may not be converged.", "VASP then relaxed the perfect cell and two of the defect's structures in HSE06, on the same lattice. The perfect cell's atoms hardly moved. The valence-band top is the perfect cell's highest level, moved by r²SCAN's step from its k-point to the true top, and the gap of 0.9 eV is HSE06's by our DFT code.", "With r²SCAN, VASP also relaxed the states that are stable or nearly so in a larger supercell, of 128 atoms whose images lie 13.3 Å apart, and corrected them likewise. That changed their energies by −0.06 eV at +1. HSE06 wasn't run in that cell, and its energies at those charges are given the same changes.", "As the Fermi level rises through the gap, the defect's charge goes from +1 to 0. (+1/0) is shallow: no deeper state of its electron was found, and a hydrogen-like model with a calculated band mass of 0.15 free-electron masses binds it by under 0.01 eV. No negative state was found to be stable in the gap.", "Counting from the valence-band top, the study from r²SCAN's energies, in the same gap, has (+1/0) shallow, under 0.01 eV from the conduction-band bottom by a hydrogen-like model.", "At a charge of +1, it has 6 Cd at 2.56 Å, where O had 6 Cd at 2.35 Å.", "In HSE06 some of the charge is in a band at a charge of 0, so that state is left out.", "The defect's own relaxation in HSE06 gained 0.01 eV at +1.", "At a charge of −1 the extra electrons spread widely from each of the search's usual starting structures that settled in PBEsol, whose conduction band lies too low. So three distorted starting structures were relaxed again at a k-point where that band lies 1.19 eV higher. None gave a settled structure with those electrons localised in the gap. A DX centre isn't ruled out.", "These further numbers aren't settled. A state at a charge of 0 isn't counted, since some of the charge is in a band. If it is counted, then by HSE06's own states, at +1 and 0, (+1/0) lies 1.37 eV inside the conduction band. The energy of so spread an electron depends on the cell. At its one k-point, the perfect crystal's lowest empty level lies 1.58 eV above the conduction-band bottom, and the electron gains up to 0.19 eV by exchange with itself.", "With so narrow a gap in r²SCAN the bands are far from parabolic, so the band mass is rough, and so is a shallow level's depth. Only the nearest neighbours are listed, so longer bonds may be left out.", "The remaining notes are on the crystal's structure and ground state.", "Learned potentials relaxed some other structures of this formula and put them higher, and DFT didn't calculate them, so one may still be lower."]}, "run_times": {"this_property": ["Our DFT code, r²SCAN single point, 2 runs (2 atoms): 4 s (7×7×7 k-mesh) and 4 s (11×11×11 k-mesh) on 4 vCPUs (AMD EPYC).", "Our DFT code, r²SCAN single point with band energies, 3 runs (2 atoms): from 6 s (10×10×10 k-mesh, bands at 5 k-points) to 7 s (10×10×10 k-mesh, bands at 146 k-points) on 4 vCPUs (Intel Xeon), summing to 19 s.", "Our DFT code, HSE06 single point (2 atoms, 8×8×8 k-mesh): 4 s on 16 vCPUs (AMD EPYC).", "Our DFT code, r²SCAN DFPT Γ-point phonons, permittivity and Born charges with their ground state (2 atoms, 10×10×10 k-mesh, further k-points of its own for the field's response): 27 s on 4 vCPUs (Intel Xeon).", "pydefect, finite-size charge corrections, 10 runs: 2 to 3 s each on 4 vCPUs, summing to 26 s.", "Its runs, timed or not, include those on the perfect crystal, and the semilocal search for the defect's structures."]}}